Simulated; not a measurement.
{"formula": "AcScF6", "space_group": "R-3", "property": "point defect", "of": {"defect": "Ac on Sc's site"}, "method": {"name": "r²SCAN supercell at one k-point, searched from several starting structures in PBEsol, corrected for its size, and set against HSE06's band edges", "program": "VASP 6.6.1, with our DFT code for the band edges and the permittivity, and pydefect 0.10.1 for the correction", "known_error": "This sort of defect wasn't checked systematically, but donors' levels deeper than 0.1 eV were 0.4 eV from measured ones on average, and anion vacancies' 0.6 eV; formation energies were 0.5 eV off for Schottky and Frenkel pairs, nearly all in halides, and a like calculation of neutral oxygen vacancies was 0.8 eV off."}, "notes": ["Charges from +2 to −2 were calculated, in a supercell of 48 atoms whose images lie 10.6 Å apart. There, at one mean-value k-point, away from Γ, VASP relaxed 17 defect structures with PBEsol, and then, with r²SCAN, the best at each charge that the defect held. A relaxation stops, often at its first step in the second functional, once it is predicted to gain under 4 meV more in the first or 8 meV in the second, and that gain is counted. One that runs out of steps may have up to 50 meV left. The size correction (after Kumagai and Oba) uses a static permittivity of 6.7 to 7.2 by axis.", "The band edges are HSE06's, by our DFT code, 9.0 eV apart. Aligned by the mean electrostatic potential, HSE06's valence-band top lies 1.04 eV below r²SCAN's, and its conduction-band bottom 0.19 eV above r²SCAN's, whose gap is 7.80 eV with the supercell's settings. These values leave out spin–orbit coupling, which narrows the ground state's gap by 0.09 eV. Unless it is said below, a deep level stays put while those edges move, so its depth changes by that edge's shift.", "An electron that might trap itself beside it wasn't sought. Only the nearest neighbours are listed, so longer bonds may be left out.", "The remaining notes are on the crystal's structure and ground state.", "The gap of a halide in r²SCAN is typically 25 to 35% too narrow, by our tests."], "caution": "Some of these results are doubtful; see the notes after them.", "structure": {"cell": {"a": 6.074, "c": 15.434}, "sites": [["Sc", "3a", 0, 0, 0], ["Ac", "3b", 0, 0, 0.5], ["F", "18f", 0.0327, 0.4415, 0.7424]], "relaxed_in": "r²SCAN", "starting_structure": "a calculated one from the Alexandria database"}, "values": {"stable_charges": null, "transition_levels": null, "formation_energy_with_fermi_level_at_valence_band_top_eV": null, "formation_energy_with_fermi_level_in_mid_gap_eV": null}, "ground_state": {"method": "r²SCAN", "program": "our DFT code", "energy_above_hull_meV_per_atom": 115, "magnetic_order": "none"}, "notes_on_the_results": {"notes": ["The defect's levels aren't settled, since at a charge of +2 and −2 the whole cell rearranged. Started from the same rearrangement, the perfect supercell gains nothing that matters in PBEsol, so the rearrangement is the defect's own, and reaches too far for this cell.", "The study goes on without counting those runs of the defect, so none of the numbers below is settled. That leaves no calculated state at a charge of +2 and −2, though one there may be stable. It may lie far lower, so any formation energy below may be far too high, and any charge beyond those that were calculated is a guess. As the Fermi level rises through the gap, the defect's charge goes from 0 to −1. (0/−1) lies 8.85 eV above the valence-band top and 0.19 eV below the conduction-band bottom.", "At a charge of 0, it has 6 F at 2.40 Å, where Sc had 6 F at 2.02 Å. At a charge of −1, with one unpaired electron and 63% of the atoms' spin on two Ac, it has 6 F at 2.43 Å, where Sc had 6 F at 2.02 Å, and one F atom has moved 1.0 Å off its site.", "Formation energy, not settled: 1.47 eV with the Fermi level in mid-gap (1.47 eV at the valence-band top and 1.28 eV at the conduction-band bottom), under the conditions of growth that favour the defect most, with chemical potentials, counted from the elements at 0 K, of −15.04 eV for Ac and −13.75 eV for Sc, in equilibrium with solid AcF₃ (structure by analogy) and solid ScF₃ from the Materials Project. These energies put the crystal 115 meV per atom above its competing phases of other formulas, so it is taken as level with them, which narrows the chemical potentials' range or fixes them.", "At a charge of −1 the defect can capture a hole from the valence-band top, which frees 8.85 eV. Its luminescence isn't settled, since its levels aren't, so these numbers are only for information. The atoms then move, by 10.0 amu^½ Å in mass-weighted distance, and give 1.83 eV to phonons, so the emission peaks at 7.02 eV. Of that relaxation, 0.61 eV is the correction for the cell's size, mostly for the ions' polarisation beyond it. The motion and its forces are only those within the cell. By the forces that set off that motion, the phonons' mean energy is 25 meV, and so the Huang–Rhys factor is 74. That makes the band 0.50 eV wide at half its height in the cold, and 0.75 eV at 300 K. The two states' parabolas cross 6.7 eV up, which is the classical barrier to capture without light. Any error in HSE06's gap passes into these energies.", "At a charge of +2, −1 and −2 at least one starting structure didn't settle, or rearranged the whole cell, and is left out. Not every starting structure settled in the search for a distortion that traps a hole at a charge of 0, so a lower state at a charge of +1 may have been missed.", "These further numbers aren't settled. States at a charge of +2 and −2 aren't counted, since the whole cell rearranged. If they are counted, then by r²SCAN's own states, at +2, +1, 0, −1 and −2, (+2/0) lies 1.33 eV above the valence-band top, and (0/−2) lies 0.44 eV below the conduction-band bottom."]}, "run_times": {"this_property": ["Our DFT code, r²SCAN single point (8 atoms, 4×4×4 k-mesh): 4 s on 4 vCPUs (AMD EPYC).", "Our DFT code, HSE06 single point with band energies (8 atoms, 3×3×3 k-mesh, bands at 4 k-points): 77 s on 16 vCPUs (Intel Xeon).", "Our DFT code, r²SCAN single point with band energies (8 atoms, 5×5×5 k-mesh, bands at 4 k-points): 10 s on 4 vCPUs (AMD EPYC).", "Our DFT code, r²SCAN DFPT Γ-point phonons, permittivity and Born charges with their ground state (8 atoms, 4×4×4 k-mesh): 92 s on 16 vCPUs (Intel Xeon).", "pydefect, finite-size charge corrections, 22 runs: 2 to 3 s each on 4 vCPUs, summing to 50 s.", "Its runs, timed or not, include those on the perfect crystal, and any on an element, but not those behind its hull of competing phases."]}}